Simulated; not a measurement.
{"formula": "Sc3Ag2Zn3", "space_group": "P-62m", "property": "relaxed structure and formation energy", "method": {"name": "r²SCAN", "program": "dft", "known_error": "On alloys and other crystals with few anions or none in our tests, it missed measured formation enthalpies by 0.05 eV per atom and volumes by 1.5% on average. Its competing phases and elements may have used any of our builds. Put on one zero, their energies agreed within 0.13 meV per atom in nine of ten, but about one magnetic run in fifty ended in another state."}, "notes": ["The hull is built from a list of measured and predicted phases of these elements, in the same method. Most of those were relaxed by a learned potential and then loosely by DFT, which in a few left the potential's cell as it was.", "In our tests the cohesive energies of 22 transition metals missed by 0.4 eV per atom on average, and a compound carries its elements' errors in proportion.", "The states at the Fermi level are averaged over about 0.1 eV.", "The formation energy is relative to hcp Sc (ferromagnetic in r²SCAN, unlike the real metal; the moments lower that metal by about 40 meV per Sc atom), fcc Ag and hcp Zn.", "Our list of phases has no other structure of this formula, so none was compared."], "values": {"formation_energy_eV_per_atom": -0.213, "energy_above_hull_meV_per_atom": 150, "cohesive_energy_eV_per_atom": 2.99, "band_gap_eV": 0.0, "states_at_fermi_level_per_eV_per_atom": 0.75, "unenhanced_sommerfeld_coefficient_mJ_per_K2_per_mol_of_atoms": 1.77, "density_g_per_cm3": 5.99, "volume_Å3_per_atom": 18.94, "magnetic_order": "none", "dimensions_of_bonding": 3, "is_polar": false, "nearest_neighbours_Å": {"Zn–Zn": 2.69, "Ag–Zn": 2.75, "Sc–Ag": 2.82}, "neighbours": {"Sc": "4 Ag at 2.82 Å, 6 Zn (4 at 2.97 and 2 at 3.24 Å) and 6 Sc (2 at 3.66 and 4 at 3.70 Å)", "Ag": "3 Zn at 2.75 Å and 6 Sc at 2.82 Å", "Zn": "2 Zn at 2.69 Å, 2 Ag at 2.75 Å and 6 Sc (4 at 2.97 and 2 at 3.24 Å)"}, "shortest_distances_of_other_pairs_Å": {"Ag–Ag": 3.66}, "lowest_mixture_of_other_formulas": [{"formula": "ScAg2", "space_group": "I4/mmm", "share_of_atoms": 0.375, "formation_energy_eV_per_atom": -0.292, "structure_is_from": "the Materials Project"}, {"formula": "ScZn2", "space_group": "P6/mmm", "share_of_atoms": 0.375, "formation_energy_eV_per_atom": -0.407, "structure_is_by_analogy": true}, {"formula": "ScZn", "space_group": "Pm-3m", "share_of_atoms": 0.25, "formation_energy_eV_per_atom": -0.407, "structure_is_from": "the Materials Project"}], "energy_above_that_mixture_meV_per_atom": 150}, "structure": {"cell": {"a": 6.91, "c": 3.664}, "sites": [["Sc", "3f", 0.3887, 0, 0], ["Ag", "2d", "1/3", "2/3", 0.5], ["Zn", "3g", 0.775, 0, 0.5]], "relaxed_in": "r²SCAN", "before_relaxation": {"source": "a guess, made by putting other elements into a known structure and scaling its cell", "space_group": "P-62m", "cell": {"a": 7.37, "c": 3.285}, "sites": [["Sc", "3f", 0.4091, 0, 0], ["Ag", "2d", "1/3", "2/3", 0.5], ["Zn", "3g", 0.7674, 0, 0.5]]}}, "notes_on_the_results": {"notes": ["DFT reaches this structure both by itself and after a learned potential has taken the relaxation's first steps. No distortion of lower symmetry was looked for, except any that an order of spins or orbitals brings, so the crystal may be unstable against one.", "No lower state came from starting with parallel or opposed spins."]}, "run_times": {"relaxation_and_ground_state": ["The learned potential PET-MAD, first guess at the structure, which DFT may not use (8 atoms): 12 s on 4 vCPUs (AMD EPYC).", "r²SCAN single point, 12 runs: from 8 s (8 atoms, 250 k-points, light settings) to 32 s (8 atoms, 250 k-points, spin-polarised, light settings) on 4 vCPUs (AMD EPYC), summing to 3.5 min.", "r²SCAN single point, 6 runs (16 atoms, 180 k-points, spin-polarised, light settings): 17 to 38 s each on 16 vCPUs, summing to 2.3 min.", "r²SCAN relaxation, 4 runs (8 atoms): from 11 s (128 k-points, 2 steps) to 28 s (128 k-points, spin-polarised, 7 steps) on 4 vCPUs (AMD EPYC), summing to 87 s.", "r²SCAN relaxation (8 atoms, 686 k-points, 5 steps): 14 s on 16 vCPUs (AMD EPYC).", "r²SCAN single point with band energies (8 atoms, 396 k-points, bands at 148 k-points): 19 s on 4 vCPUs (AMD EPYC).", "Together these used 62 vCPU-minutes."]}}